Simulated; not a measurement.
{"formula": "WS2", "space_group": "P6_3/mmc", "property": "a dopant's or impurity's charge states, levels and formation energy", "of": {"defect": "Cu on W's site"}, "series": ["Guests on W's site in WS2 (P6_3/mmc)", "Cu on W's site in different crystals"], "results": {"r²SCAN+rVV10": {"method": {"name": "r²SCAN+rVV10 supercell at one k-point, searched from several starting structures in PBEsol, corrected for its size, and set against HSE06's band edges, with the energies of the states that are stable or nearly so from a larger supercell of 114 atoms at four k-points", "program": "VASP 6.6.1 for the supercells and the alignment of the band edges, and our DFT code for the host's permittivities, gap in HSE06 and competing phases, with our own scripts for the search, the relaxations and the size correction", "known_error": "As it's run here, against 45 measured levels of 3d metals on a site (19 in Si or Ge), this method was 0.21 eV off on average, or 17% of the gap (101% at worst), and mostly too high, where guessing mid-gap is 24% off. Any that it didn't find in the gap (8) count as at its edge. That missed our pass mark, since it often mistook the change from one guest to another. As it's run here, 30 levels of 3d metals were 0.19 eV from measured ones on average, or 22% of their mean depth, and mostly too high. Any that it didn't find in the gap (1) count as at its edge. The tests of the method as it's run here weren't blind: the calculation, and our rules for which values count, were refined after results on those cases had been seen, though nothing was fitted to them. With earlier builds and no larger supercell, a blind test passed our mark on 28 levels of Ti to Cu, nearly all in tetrahedral semiconductors, whose depths were 0.18 eV from measured ones on average (21% of the mean depth), though both in gaps of over 3.5 eV were 0.8 eV too high. Formation energies were checked only for 8 interstitial 3d metals in Si, and were 0.43 eV (16%) from measured ones on average, and mostly too low.", "formation_energies": "They are VASP's, all lowered by 0.02 eV, which is our DFT code's difference from it on single points at a charge of −1, each with its own elements. That is because VASP's PAW files here are lighter."}, "values": {"host_band_gap_in_HSE06_eV": 1.58, "stable_charges": [0, -1, -2, -3], "transition_levels": [{"charges": "0/-1", "above_valence_band_eV": 0.62, "below_conduction_band_eV": 0.96}, {"charges": "-1/-2", "above_valence_band_eV": 1.06, "below_conduction_band_eV": 0.52}, {"charges": "-2/-3", "above_valence_band_eV": 1.57, "below_conduction_band_eV": 0.01}], "formation_energy_with_fermi_level_at_valence_band_top_eV": {"+1": 3.6, "0": 3.58, "-1": 4.2, "-2": 5.25, "-3": 6.83, "-4": 8.86}, "formation_energy_with_fermi_level_in_mid_gap_eV": 3.41, "growth_for_these_energies": {"favours_the_defect": "most", "chemical_potentials_from_elements_at_0_K_eV": {"Cu": -0.49, "W": -2.59}, "in_equilibrium_with": ["solid CuS₂ from the Materials Project"]}, "capture_of_a_carrier": {"check_of_the_relaxation_energy": {"method": "r²SCAN+rVV10 in VASP, on its own structures, corrected for each cell's size", "in_the_first_supercell_at_one_k_point_eV": 0.04, "in_114_atoms_with_four_k_points_eV": 0.05}, "charge_before": -2, "captures": "hole", "zero_phonon_line_eV": 1.06, "relaxation_energy_eV": 0.04, "mean_phonon_energy_meV": null, "huang_rhys_factor": null, "classical_barrier_to_nonradiative_capture_eV": null, "emission_peak_if_radiative_eV": 1.01, "emission_width_at_300_K_eV": 0.11}}, "bader_charges": {"method": "Bader's partition of r²SCAN+rVV10's density in our DFT code, on VASP's structures and spins, in units of e. They are usually much smaller than formal charges.", "by_the_cell's_charge": {"0": {"guest": 0.68, "atom_that_it_replaces": 1.46, "nearest_neighbours": [{"element": "S", "count": 5, "mean_charge": -0.67, "in_the_perfect_crystal": -0.73}]}, "−1": {"guest": 0.58, "atom_that_it_replaces": 1.46, "nearest_neighbours": [{"element": "S", "count": 5, "mean_charge": -0.72, "in_the_perfect_crystal": -0.73}]}, "−2": {"guest": 0.58, "atom_that_it_replaces": 1.46, "nearest_neighbours": [{"element": "S", "count": 5, "mean_charge": -0.76, "in_the_perfect_crystal": -0.73}]}, "−3": {"guest": 0.54, "atom_that_it_replaces": 1.46, "nearest_neighbours": [{"element": "W", "count": 2, "mean_charge": 1.45, "in_the_perfect_crystal": 1.46}, {"element": "S", "count": 4, "mean_charge": -0.79, "in_the_perfect_crystal": -0.73}]}}}, "second_code": {"method": "Our DFT code repeated the stable states in r²SCAN+rVV10 as single points on VASP's structures and spins, with its own PAW files and its own energies of the elements. It then searched each for a lower electronic state, with the spin free and the atoms held. The structures, the band edges, any change in a larger supercell and any hydrogen-like estimate are taken from the first calculation, so those aren't checked.", "levels_above_valence_band": {"(0/−1)": {"VASP_eV": 0.62, "dft_eV": 0.61, "difference_as_percent_of_the_gap": -0.7}, "(−1/−2)": {"VASP_eV": 1.06, "dft_eV": 1.04, "difference_as_percent_of_the_gap": -1.1}, "(−2/−3)": {"VASP_eV": 1.57, "dft_eV": 1.56, "difference_as_percent_of_the_gap": -0.4}}, "formation_energy_from_the_elements_in_mid_gap": {"VASP_eV": 5.52, "dft_eV": 5.5, "difference_as_percent": -0.3}, "search_by_charge": {"0": "It found no state more than 0.05 eV lower.", "−1": "It found no state more than 0.05 eV lower.", "−2": "It found no state more than 0.05 eV lower.", "−3": "It found no state more than 0.05 eV lower."}}, "g0w0": {"method": "Our DFT code ran G₀W₀ from r²SCAN, without spin–orbit coupling, on the host's own cell, with a k-mesh of 5×5×2, and on the defect's closed shells, with the supercell's 54 sites and one k-point. A closed shell's quasiparticle gives the level with the atoms held, and our own code corrects that for the cell's size, taking its charge as a point. It also adds the change that treating the layers as dielectric slabs makes to r²SCAN+rVV10's level in that cell. VASP's energy of the relaxation that follows is added where an electron leaves, and subtracted where one arrives. A level that takes several electrons at once is the mean of its steps. These levels weren't converged in the cell's size or checked against measurements, and a d or f level can depend strongly on the functional from which G₀W₀ starts.", "host's_gap_eV": 1.58, "levels": {"(−1/−2)": {"r²SCAN+rVV10's_level_as_percent_of_HSE06's_gap": 67, "G₀W₀'s_level_above_its_valence_band_eV": 1.02, "as_percent_of_its_gap": 65, "steps": [{"from_charge": -1, "to_charge": -2, "G₀W₀'s_level_with_the_atoms_held_eV": 1.15, "r²SCAN+rVV10's_relaxation_energy_eV": 0.05, "change_in_a_larger_supercell_eV": -0.08}]}, "(−2/−3)": {"r²SCAN+rVV10's_level_as_percent_of_HSE06's_gap": 99, "doubt": "Our DFT code warned of this quasiparticle, or it mixes several of r²SCAN's orbitals.", "G₀W₀'s_level_above_its_valence_band_eV": 1.9, "as_percent_of_its_gap": 120, "steps": [{"from_charge": -3, "to_charge": -2, "G₀W₀'s_level_with_the_atoms_held_eV": 1.91, "r²SCAN+rVV10's_relaxation_energy_eV": 0.13, "change_in_a_larger_supercell_eV": -0.14}]}}}}, "HSE06": {"method": {"name": "HSE06 supercell at one k-point, with the atoms relaxed from where r²SCAN+rVV10 left them after a search in PBEsol, and also from where the other hybrid did, and corrected for its size, with r²SCAN+rVV10's changes of energy in a larger supercell of 114 atoms at four k-points", "program": "Our DFT code, after the semilocal runs in VASP 6.6.1, with our own scripts for the search, the relaxations and the size correction", "known_error": "As it's run here, against 45 measured levels of 3d metals on a site (19 in Si or Ge), this method was 0.18 eV off on average, or 16% of the gap (101% at worst), where guessing mid-gap is 24% off. Any that it didn't find in the gap (7) count as at its edge. That missed our pass mark, since it often mistook the change from one guest to another. As it's run here, 30 levels of 3d metals were 0.18 eV from measured ones on average, or 21% of their mean depth. Any that it didn't find in the gap (5) count as at its edge. The tests of the method as it's run here weren't blind: the calculation, and our rules for which values count, were refined after results on those cases had been seen, though nothing was fitted to them."}, "values": {"host_band_gap_eV": 1.59, "stable_charges": [0, -1, -2, -3], "transition_levels": [{"charges": "0/-1", "above_valence_band_eV": 0.54, "below_conduction_band_eV": 1.05}, {"charges": "-1/-2", "above_valence_band_eV": 0.84, "below_conduction_band_eV": 0.75}, {"charges": "-2/-3", "above_valence_band_eV": 1.57, "below_conduction_band_eV": 0.02}]}}, "DD-RSH-CAM": {"method": {"name": "DD-RSH-CAM supercell at one k-point, with the atoms relaxed from where r²SCAN+rVV10 left them after a search in PBEsol, and also from where the other hybrid did, and corrected for its size, with r²SCAN+rVV10's changes of energy in a larger supercell of 114 atoms at four k-points", "program": "Our DFT code, after the semilocal runs in VASP 6.6.1, with our own scripts for the search, the relaxations and the size correction", "known_error": "As it's run here, against 42 measured levels of 3d metals on a site (19 in Si or Ge), this method was 0.23 eV off on average, or 19% of the gap (89% at worst), where guessing mid-gap is 24% off. Any that it didn't find in the gap (7) count as at its edge. That missed our pass mark, since it often mistook the change from one guest to another. It gave no value for 3 more. As it's run here, 27 levels of 3d metals were 0.44 eV from measured ones on average, or 51% of their mean depth. We count that as a miss. Any that it didn't find in the gap (7) count as at its edge. It gave no value for 3 more, which may be the harder ones. The tests of the method as it's run here weren't blind: the calculation, and our rules for which values count, were refined after results on those cases had been seen, though nothing was fitted to them."}, "values": {"host_band_gap_eV": 1.62, "stable_charges": [0, -1, -2, -3], "transition_levels": [{"charges": "0/-1", "above_valence_band_eV": 0.49, "below_conduction_band_eV": 1.13}, {"charges": "-1/-2", "above_valence_band_eV": 0.84, "below_conduction_band_eV": 0.78}, {"charges": "-2/-3", "above_valence_band_eV": 1.42, "below_conduction_band_eV": 0.2}], "capture_of_a_carrier": {"charge_before": -2, "captures": "hole", "zero_phonon_line_eV": 0.84, "relaxation_energy_eV": 0.05, "mean_phonon_energy_meV": null, "huang_rhys_factor": null, "classical_barrier_to_nonradiative_capture_eV": null, "emission_peak_if_radiative_eV": 0.79, "emission_width_at_300_K_eV": 0.12}}}}, "formation_energy_from_the_elements_in_mid_gap": {"about": "The guest comes from its element at 0 K, and any atom that it replaces returns to its own, so no compound limits their chemical potentials. The Fermi level is in the middle of HSE06's gap, and each method has its own lowest charge there. The elements have r²SCAN's structures and magnetic orders in each method, but for weak moments and moves worth under 0.05 eV, and any change that r²SCAN found in a larger supercell is added in each. Unless it's noted otherwise, the r²SCAN and rev-vdW-DF2 values are VASP's, shifted by our DFT code's difference from it on single points in r²SCAN. The HSE06 value comes from the same code and supercells as its levels, with no dispersion forces. The rev-vdW-DF2 value comes from single points in VASP on r²SCAN's structures and spins, at each charge within 0.5 eV of the lowest in r²SCAN. HSE06's and rev-vdW-DF2's formation energies haven't been checked against measurements. HSE06's value rests on elemental W, and a hybrid is poorly suited to a metal with partly filled d bands.", "r²SCAN+rVV10": {"program": "VASP, shifted towards our DFT code", "charge": -1, "energy_eV": 5.5}, "HSE06": {"program": "our DFT code", "charge": -1, "energy_eV": 5.81, "by_charge_with_fermi_level_at_valence_band_top_eV": {"0": 6.07, "−1": 6.6, "−2": 7.44, "−3": 9.02}}, "rev-vdW-DF2": {"program": "VASP, shifted towards our DFT code", "charge": -1, "energy_eV": 5.32}, "agreement": {"on_the_sign": "they agree", "spread_eV": 0.49, "spread_as_percent_of_the_mean_size": 9}}, "explaining_quantities": {"about": "These are for the first supercell, and the charges that came out stable, except those whose energy is only an estimate. Each functional relaxes from the last one's structure, and stops once it's predicted to gain under 8 meV more (16 in r²SCAN, after its first step), so distances may be a few hundredths of an Å off its own minimum, or still the last one's. One k-point can split bonds that should be equal, by as much as 6% for a soft centre in a narrow gap, and so a splitting of that size doesn't show a real distortion. A guest's move off its site may be false too. Orbitals are Kohn–Sham ones at the supercell's one k-point, which misses the band edges, and count from that functional's own valence-band top with no correction for the cell's charge, so they aren't transition levels. The nearest atoms needn't all be bonded.", "host_band_edges_on_r²SCAN+rVV10's_structure_with_the_mean_potentials_aligned": {"r²SCAN+rVV10": {"valence_band_top_eV": 0.0, "conduction_band_bottom_eV": 1.15}, "HSE06": {"valence_band_top_eV": -0.25, "conduction_band_bottom_eV": 1.33}}, "host_static_permittivity_in_r²SCAN_principal_values": [5.4, 13.3, 13.3], "r²SCAN+rVV10": {"moments_and_shares": "within VASP's atomic spheres", "nearest_atoms_of_the_replaced_atom_Å": {"S": [2.4, 2.4, 2.41, 2.41, 2.41, 2.41]}, "by_charge": {"0": {"no_atom_moved_in_this_functional": true, "nearest_atoms_Å": {"S": [2.31, 2.31, 2.36, 2.37, 2.46], "W": [2.95]}, "guest_off_its_site_Å": 0.36, "largest_move_of_a_host_atom_Å": 0.2, "the_cell's_moment_μB": 3, "moment_on_the_guest_μB": 0.42, "highest_filled_orbital": {"eV": -0.11, "percent_on_the_guest": 8}, "lowest_empty_orbital": {"eV": 0.22, "percent_on_the_guest": 6}}, "-1": {"no_atom_moved_in_this_functional": true, "nearest_atoms_Å": {"S": [2.29, 2.31, 2.33, 2.47, 2.53], "W": [2.87]}, "guest_off_its_site_Å": 0.47, "largest_move_of_a_host_atom_Å": 0.28, "the_cell's_moment_μB": 0, "highest_filled_orbital": {"eV": 0.31, "percent_on_the_guest": 36}, "lowest_empty_orbital": {"eV": 0.67, "percent_on_the_guest": 13}}, "-2": {"no_atom_moved_in_this_functional": true, "nearest_atoms_Å": {"S": [2.29, 2.32, 2.35, 2.4, 2.52], "W": [2.85, 2.86]}, "guest_off_its_site_Å": 0.49, "largest_move_of_a_host_atom_Å": 0.28, "the_cell's_moment_μB": 1, "moment_on_the_guest_μB": 0.15, "highest_filled_orbital": {"eV": 0.82, "percent_on_the_guest": 13}, "lowest_empty_orbital": {"eV": 1.08, "percent_on_the_guest": 9}}, "-3": {"no_atom_moved_in_this_functional": true, "nearest_atoms_Å": {"S": [2.33, 2.33, 2.36, 2.38, 2.85, 2.87], "W": [2.72, 2.73]}, "guest_off_its_site_Å": 0.55, "largest_move_of_a_host_atom_Å": 0.13, "the_cell's_moment_μB": 0, "highest_filled_orbital": {"eV": 1.06, "percent_on_the_guest": 43}, "lowest_empty_orbital": {"eV": 1.33, "percent_on_the_guest": 8}}}}, "HSE06": {"moments_and_shares": "Hirshfeld's and Voronoi's, in our DFT code", "nearest_atoms_of_the_replaced_atom_Å": {"S": [2.39, 2.39, 2.4, 2.4, 2.4, 2.4]}, "by_charge": {"0": {"nearest_atoms_Å": {"S": [2.3, 2.31, 2.35, 2.37, 2.47, 2.96]}, "guest_off_its_site_Å": 0.36, "largest_move_of_a_host_atom_Å": 0.21, "the_cell's_moment_μB": 3, "moment_on_the_guest_μB": 0.47, "highest_filled_orbital": {"eV": -0.28, "percent_on_the_guest": 5}, "lowest_empty_orbital": {"eV": 0.49, "percent_on_the_guest": 5}}, "-1": {"nearest_atoms_Å": {"S": [2.29, 2.31, 2.33, 2.48, 2.54], "W": [2.88]}, "guest_off_its_site_Å": 0.47, "largest_move_of_a_host_atom_Å": 0.27, "the_cell's_moment_μB": 0, "highest_filled_orbital": {"eV": 0.17, "percent_on_the_guest": 4}, "lowest_empty_orbital": {"eV": 1.07, "percent_on_the_guest": 10}}, "-2": {"nearest_atoms_Å": {"S": [2.29, 2.3, 2.31, 2.32, 2.66, 2.85], "W": [2.86]}, "guest_off_its_site_Å": 0.42, "largest_move_of_a_host_atom_Å": 0.1, "the_cell's_moment_μB": 1, "moment_on_the_guest_μB": 0.46, "highest_filled_orbital": {"eV": 0.76, "percent_on_the_guest": 6}, "lowest_empty_orbital": {"eV": 1.6, "percent_on_the_guest": 7}}, "-3": {"nearest_atoms_Å": {"S": [2.33, 2.33, 2.36, 2.38, 2.85, 2.87], "W": [2.74, 2.75]}, "guest_off_its_site_Å": 0.54, "largest_move_of_a_host_atom_Å": 0.14, "the_cell's_moment_μB": 0, "highest_filled_orbital": {"eV": 1.17, "percent_on_the_guest": 10}, "lowest_empty_orbital": {"eV": 1.81, "percent_on_the_guest": 1}}}}, "DD-RSH-CAM": {"moments_and_shares": "Hirshfeld's and Voronoi's, in our DFT code", "nearest_atoms_of_the_replaced_atom_Å": {"S": [2.39, 2.39, 2.4, 2.4, 2.4, 2.4]}, "by_charge": {"0": {"nearest_atoms_Å": {"S": [2.32, 2.33, 2.36, 2.38, 2.53, 2.92]}, "guest_off_its_site_Å": 0.34, "largest_move_of_a_host_atom_Å": 0.19, "the_cell's_moment_μB": 3, "moment_on_the_guest_μB": 0.67, "highest_filled_orbital": {"eV": -0.33, "percent_on_the_guest": 3}, "lowest_empty_orbital": {"eV": 0.53, "percent_on_the_guest": 4}}, "-1": {"nearest_atoms_Å": {"S": [2.34, 2.34, 2.36, 2.36, 2.55, 2.89]}, "guest_off_its_site_Å": 0.37, "largest_move_of_a_host_atom_Å": 0.15, "the_cell's_moment_μB": 2, "moment_on_the_guest_μB": 0.71, "highest_filled_orbital": {"eV": 0.14, "percent_on_the_guest": 4}, "lowest_empty_orbital": {"eV": 1.03, "percent_on_the_guest": 5}}, "-2": {"nearest_atoms_Å": {"S": [2.31, 2.32, 2.36, 2.39, 2.6, 2.79]}, "guest_off_its_site_Å": 0.32, "largest_move_of_a_host_atom_Å": 0.13, "the_cell's_moment_μB": 1, "moment_on_the_guest_μB": 0.69, "highest_filled_orbital": {"eV": 0.7, "percent_on_the_guest": 5}, "lowest_empty_orbital": {"eV": 1.55, "percent_on_the_guest": 4}}, "-3": {"nearest_atoms_Å": {"S": [2.31, 2.31, 2.33, 2.33, 2.75, 2.77], "W": [2.87, 2.88]}, "guest_off_its_site_Å": 0.42, "largest_move_of_a_host_atom_Å": 0.09, "the_cell's_moment_μB": 2, "moment_on_the_guest_μB": 0.71, "highest_filled_orbital": {"eV": 1.2, "percent_on_the_guest": 3}, "lowest_empty_orbital": {"eV": 1.87, "percent_on_the_guest": 1}}}}}, "structure": {"host": {"relaxed_in": "r²SCAN+rVV10", "relaxed_by": "our DFT code", "cell": {"a": 3.17, "c": 12.494}, "sites": [["W", "2c", "1/3", "2/3", 0.25], ["S", "4f", "1/3", "2/3", 0.6249]], "starting_structure": "a measured one from the Crystallography Open Database"}, "defect_in_r²SCAN+rVV10": {"supercell_vectors_Å": [[9.511, 0.0, 0.0], [4.756, 8.237, 0.0], [0.0, 0.0, 12.494]], "the_16_nearest_atoms_from_the_guest_by_charge_Å": {"0": [["S", 1.67, -0.69, -1.43], ["S", -1.69, -0.65, -1.43], ["S", -1.58, -0.57, 1.66], ["S", 1.57, -0.61, 1.67], ["S", -0.03, 2.12, -1.25], ["W", 1.61, -2.47, 0.16], ["W", -1.63, -2.46, 0.16], ["S", -0.04, 2.32, 1.85], ["W", 3.18, 0.29, 0.18], ["W", -3.22, 0.31, 0.17], ["W", 1.54, 3.09, 0.24], ["W", -1.6, 3.12, 0.26], ["S", -0.01, -3.36, -1.38], ["S", -0.01, -3.32, 1.72], ["S", 3.12, 2.15, -1.34], ["S", -3.15, 2.16, -1.34]], "-1": [["S", -1.77, -1.01, -1.04], ["S", -0.36, 1.85, -1.33], ["S", 1.44, -1.24, -1.36], ["S", 1.26, -1.15, 1.79], ["S", -0.37, 1.72, 1.82], ["W", 2.85, -0.25, 0.26], ["W", 1.2, 2.61, 0.27], ["S", -2.02, -1.16, 2.0], ["W", 1.31, -3.02, 0.3], ["W", -1.96, 2.66, 0.32], ["S", 2.82, 1.64, -1.25], ["W", -1.92, -2.94, 0.4], ["W", -3.51, -0.19, 0.4], ["S", 2.78, 1.61, 1.82], ["S", -3.49, 1.62, -1.2], ["S", -0.35, -3.83, -1.21]], "-2": [["S", 1.38, -1.25, 1.34], ["S", -1.78, -1.05, 1.06], ["S", -0.38, 1.84, 1.41], ["S", -0.37, 1.62, -1.73], ["S", 1.28, -1.2, -1.81], ["W", 1.2, 2.57, -0.23], ["W", 2.83, -0.26, -0.25], ["S", -2.05, -1.2, -1.98], ["W", -1.95, 2.61, -0.26], ["W", 1.3, -3.03, -0.3], ["S", 2.82, 1.61, 1.28], ["W", -3.53, -0.22, -0.37], ["W", -1.95, -2.98, -0.37], ["S", 2.77, 1.59, -1.8], ["S", -3.51, 1.59, 1.24], ["S", -0.36, -3.85, 1.23]], "-3": [["S", 1.17, -1.28, -1.55], ["S", -0.51, 1.65, 1.57], ["S", -0.51, 1.68, -1.58], ["S", 1.19, -1.29, 1.6], ["W", 2.71, -0.3, 0.02], ["W", 1.09, 2.5, 0.01], ["S", -2.09, -1.21, -1.52], ["S", -2.09, -1.22, 1.55], ["W", -2.06, 2.54, 0.01], ["W", 1.18, -3.07, 0.02], ["S", 2.69, 1.55, -1.53], ["S", 2.69, 1.55, 1.56], ["W", -3.67, -0.3, 0.01], ["W", -2.11, -3.04, 0.02], ["S", -3.63, 1.54, -1.53], ["S", -0.48, -3.92, -1.52]]}}}, "notes": {"on all the methods": ["Charges from +1 to −4 were calculated, in a supercell of 54 atoms whose images lie 9.5 Å apart. There, at one mean-value k-point, away from Γ, VASP relaxed 108 defect structures with PBEsol, and then, with r²SCAN+rVV10, the best at each charge that the defect held. A relaxation stops, often at its first step in the second functional, once it is predicted to gain under 4 meV more in the first or 8 meV in the second (16 after its first step), and that gain is counted. One that runs out of steps may have up to 50 meV left. The size correction (after Kumagai and Oba) uses a static permittivity of 5.4 to 13.3 by axis. That correction takes the crystal as uniform, and served for the search's comparisons of sites, structures and spins in PBEsol and r²SCAN+rVV10, and for relaxation energies. For the formation energies and levels it was then replaced, in each functional and supercell, by a like correction for a Gaussian charge in a stack of dielectric slabs, one for each layer, with 0.8 Å of vacuum between them and the same overall permittivities. That includes a dipole across the nearest gap between layers, whose size was matched to the far atoms' potentials. None of the tests against measurements used the slabs. Of the structures in PBEsol, 64 began from random distortions, at charges of +1, 0, −1, −2, −3 and −4. Where PBEsol left other forms near the best there, the lowest few were relaxed in r²SCAN+rVV10 too. Last, six in PBEsol began from the best structure of a nearby charge. That stage found no clearly lower state that is counted. Since the first supercell's size can decide between close structures, six more of them, at charges of 0, −1 and −2, were relaxed in r²SCAN+rVV10 in a larger one too. No clearly lower state came of that.", "Only the nearest neighbours are listed, so longer bonds may be left out.", "Every value leaves out spin–orbit coupling, which in r²SCAN+rVV10 narrows the host's gap by 0.05 eV (4%).", "The host was relaxed with its symmetry kept. On a coarser k-mesh that both codes took, VASP's gap with the supercell's PAW files differs from our DFT code's in HSE06 by +0.033 eV (+2.1%), and in DD-RSH-CAM by +0.042 eV (+2.6%). The conduction-band bottom is set by our DFT code's gap, so depths below it from VASP's cells would change by as much against VASP's own.", "DD-RSH-CAM's share of exact exchange comes from the electronic permittivity in r²SCAN, and wasn't made self-consistent. Fitted to the screening in the random-phase approximation on r²SCAN's bands, its inverse range is 1.40 Å⁻¹.", "The search can still miss a lower structure. In 91 settled defects of a random sample, twelve further random starting structures at each charge that they held lowered the least energy at some Fermi level by over 0.1 eV in 11, in r²SCAN's first supercell. The median of those falls was 0.4 eV (17% of the gap), and the largest 1.9 eV. Counting unstable charges too, 27 of 424 states fell by over 0.1 eV. This record's values include no such further random structures.", "To scale any error here, 0.1 eV is 6.3% of this crystal's gap in HSE06. The tests and other runs of ours that the methods' notes cite mostly used earlier builds of the programs."], "on r²SCAN+rVV10": ["Aligned by the mean electrostatic potential, HSE06's valence-band top lies 0.25 eV below r²SCAN+rVV10's, and its conduction-band bottom 0.19 eV above r²SCAN+rVV10's, whose gap is 1.15 eV with the supercell's settings. Unless it is said below, a deep level stays put while those edges move, so its depth changes by that edge's shift.", "With r²SCAN+rVV10, VASP also relaxed the states that are stable or nearly so in a larger supercell, of 114 atoms whose images lie 13.8 Å apart, and corrected them likewise. That changed their energies by +0.14 eV at +1, +0.08 eV at 0, +0.10 eV at −1, +0.02 eV at −2, −0.12 eV at −3 and −0.23 eV at −4. In that cell they and the perfect crystal were last relaxed with four k-points in place of one, which by itself changed their energies by up to 0.01 eV. But at +1 and −4 the run with four can't be used, as it didn't finish, moved the far atoms too or brought one of the defect's levels into a band. So the energy there is less sure, and takes that change from the nearest charge that has its own. The results include those changes, while the structures and the relaxation that follows a capture are the first cell's. Any other charge takes the change of the nearest one that was repeated. Counting from the valence-band top, the first cell alone gave (+1/0) at 0.04 eV; (0/−1) at 0.60 eV; (−1/−2) at 1.13 eV. A still larger cell might move (−2/−3) and the formation energy by up to as much again, either way.", "No positive state was found to be stable in the gap (though the crossing (+1/0) lies only 0.03 eV inside the valence band).", "At a charge of −3, it has 4 S at 2.33 to 2.38 Å and 2 W at 2.73 Å, where W had 6 S at 2.41 Å (of which 2 S are now 2.86 Å away), and lies 0.6 Å off the site. At a charge of −2, with one unpaired electron and 73% of the atoms' spin on three W, one Cu and one S, it has 5 S at 2.29 to 2.52 Å, where W had 6 S at 2.41 Å (of which 1 S is now 3.10 Å away), and lies 0.5 Å off the site. At a charge of −1, it has 5 S at 2.29 to 2.53 Å, where W had 6 S at 2.41 Å (of which 1 S is now 3.07 Å away), and lies 0.5 Å off the site. At a charge of 0, with three unpaired electrons and 68% of the atoms' spin on one Cu, five W and one S, it has 5 S at 2.31 to 2.46 Å, where W had 6 S at 2.41 Å (of which 1 S is now 2.97 Å away), and lies 0.4 Å off the site.", "At a charge of −2 the defect can capture a hole from the valence-band top, which frees 1.06 eV. The atoms then move, by 1.0 amu^½ Å in mass-weighted distance, and give 0.04 eV to phonons, so the emission peaks at 1.01 eV. They relax too little within the cell for the phonons' energy to be told from noise, but by a classical estimate the band is 0.11 eV wide at half its height at 300 K. As it came, that energy is 35 meV, for a Huang–Rhys factor of 1.3, which is only for information. The two states' parabolas cross 5.8 eV up, which is the classical barrier to capture without light. Any error in HSE06's gap passes into these energies. This isn't the light of a transition within Cu's own d or f shells, which wasn't calculated. With so little relaxation the barrier can't be told from noise either. In our tests of an earlier version of this method in GaN, emission peaks were 0.15 to 0.9 eV too low, or 4 to 26% of its gap.", "Each layer's mean position in its plane was held, since in a supercell one defect can make whole layers slide, as it couldn't in a large crystal. Where Cu has a partly filled d or f shell, its levels are less sure, since r²SCAN misplaces such a shell. The spin isn't settled, since in the first supercell, with one unpaired electron the charge of 0 lies only about 0.05 eV higher than with three; and with two unpaired electrons the charge of −1 lies only about 0.01 eV higher than with none; and with three unpaired electrons the charge of −2 lies only about 0.04 eV higher than with one; and with two unpaired electrons the charge of −3 lies only about 0.02 eV higher than with none. That near the conduction-band bottom, and at so high a charge, (−2/−3) may not lie in the gap at all, given the error of the correction for the cell's size. No sure result came of the search for a distortion that traps a hole at a charge of −3, so a lower state at a charge of −2 may have been missed.", "These further numbers aren't settled. At a charge of −2 the search for a trapped hole found one that is bound by 1.23 eV, but its level reached the gap's other edge, where this method can't follow it. The distortion that traps the hole costs 0.02 eV, so that its light would peak at 0.34 eV.", "At a charge of −4, where it isn't stable, the last carriers may be the band's own, which only so small a cell holds near the defect. The size correction reaches 2.3 eV in the first supercell, so the energy at a charge of −4 is less sure. The level (−2/−3) lies inside r²SCAN's own conduction band, and would leave the gap if it moved with that edge to HSE06's.", "The chemical potentials rest on energies at 0 K in r²SCAN+rVV10, by our DFT code, of the elements, the host and any competing phases, each relaxed within its symmetry and searched for lower magnetic states in small cells. Those phases were picked from lists of known and predicted crystals by earlier calculations and learned potentials' estimates, so one may have been missed. Unmeasured cells that seem to be only the host with a little of the guest weren't counted.", "The formation energy depends only on the difference between the two chemical potentials, and other pairs may give the same."], "on HSE06": ["Our DFT code then relaxed the perfect cell and 15 of the defect's structures in HSE06, on the same lattice but without dispersion forces. The perfect cell's atoms moved by up to 0.01 Å, which gained 0.04 eV, and the defect's structures were given the same moves beforehand. The valence-band top and the gap of 1.59 eV are HSE06's by our DFT code for the crystal's own cell, whose atoms were relaxed likewise, but on a k-mesh and with its symmetry kept. That widened the gap by 0.01 eV.", "At each structure's end our DFT code searched for a lower electronic state, with the net spin free. The atoms were held in that search, so it can miss a state that is lower only once they have moved. For the states that count it found none more than 0.03 eV lower.", "At a charge of −1 the defect was also relaxed from the structure and spin that it has in DD-RSH-CAM, which gave no clearly lower state that it holds tightly. At a charge of −2 the defect was also relaxed from the structure and spin that it has in DD-RSH-CAM, which gave the state that counts, whose gain on relaxing is from there. At a charge of −3 the defect was also relaxed from the structure and spin that it has in DD-RSH-CAM, which gave no clearly lower state that it holds tightly.", "With r²SCAN+rVV10, VASP also relaxed the states that are stable or nearly so in a larger supercell, of 114 atoms whose images lie 13.8 Å apart, and corrected them likewise. That changed their energies by +0.14 eV at +1, +0.08 eV at 0, +0.10 eV at −1, +0.02 eV at −2, −0.12 eV at −3 and −0.23 eV at −4. In that cell they and the perfect crystal were last relaxed with four k-points in place of one, which by itself changed their energies by up to 0.01 eV. But at +1 and −4 the run with four can't be used, as it didn't finish, moved the far atoms too or brought one of the defect's levels into a band. So the energy there is less sure, and takes that change from the nearest charge that has its own. HSE06 wasn't run in that cell, and its energies at those charges are given the same changes. A still larger cell might move a level by up to as much again, either way. Any other charge takes the change of the nearest one that was repeated.", "As the Fermi level rises through the gap, the defect's charge goes from 0 to −1, then −2, then −3. (0/−1) lies 0.54 eV above the valence-band top and 1.05 eV below the conduction-band bottom. (−1/−2) lies 0.84 eV above the valence-band top and 0.75 eV below the conduction-band bottom. (−2/−3) lies 1.57 eV above the valence-band top and 0.02 eV below the conduction-band bottom. No positive state was found to be stable in the gap (though the crossing (+1/0) lies only 0.18 eV inside the valence band).", "Counting from the valence-band top, the study from r²SCAN+rVV10's energies, in HSE06's gap of 1.58 eV on r²SCAN's structure, has (0/−1) at 0.62 eV; (−1/−2) at 1.06 eV; (−2/−3) at 1.57 eV.", "At a charge of −3, it has 4 S at 2.33 to 2.38 Å and 2 W at 2.74 Å, where W had 6 S at 2.40 Å (of which 2 S are now 2.86 Å away), and lies 0.5 Å off the site. At a charge of −2, with one unpaired electron and 43% of the atoms' spin on one Cu and two W, it has 5 S at 2.29 to 2.66 Å, where W had 6 S at 2.40 Å (of which 1 S is now 2.85 Å away), and lies 0.4 Å off the site. At a charge of −1, it has 5 S at 2.29 to 2.54 Å, where W had 6 S at 2.40 Å (of which 1 S is now 3.06 Å away), and lies 0.5 Å off the site. At a charge of 0, with three unpaired electrons and 63% of the atoms' spin on one Cu, three W and three S, it has 5 S at 2.30 to 2.47 Å, where W had 6 S at 2.40 Å (of which 1 S is now 2.96 Å away), and lies 0.4 Å off the site.", "The defect's own relaxation in HSE06 gained 0.01 eV at +1, 0.01 eV at 0, 0.01 eV at −1, 0.06 eV at −2, 0.01 eV at −3 and 0.02 eV at −4.", "At a charge of −2 the defect can capture a hole from the valence-band top, which frees 0.84 eV. The atoms then move, by 3.7 amu^½ Å in mass-weighted distance, and give 0.40 eV to phonons, so the emission peaks at 0.44 eV. By the forces that set off that motion, the phonons' mean energy is 18 meV, and so the Huang–Rhys factor is 22. That makes the band 0.20 eV wide at half its height in the cold, and 0.35 eV at 300 K. The two states' parabolas cross 0.12 eV up, which is the classical barrier to capture without light. Any error in HSE06's gap passes into these energies. Stiff modes rule the phonons' mean energy, so the Huang–Rhys factor is a lower bound. This isn't the light of a transition within Cu's own d or f shells, which wasn't calculated. This hybrid's light, as it's calculated here, wasn't checked against measurement.", "Each layer's mean position in its plane was held, since in a supercell one defect can make whole layers slide, as it couldn't in a large crystal. Where Cu has a partly filled d or f shell, its levels are less sure, since its starting structures and spins come from semilocal functionals, and a hybrid too can misplace such a shell. That near the conduction-band bottom, and at so high a charge, (−2/−3) may not lie in the gap at all, given the error of the correction for the cell's size. No sure result came of the search for a distortion that traps a hole at a charge of −3, so a lower state at a charge of −2 may have been missed."], "on DD-RSH-CAM": ["Our DFT code then relaxed the perfect cell and 14 of the defect's structures in DD-RSH-CAM, on the same lattice but without dispersion forces. The perfect cell's atoms moved by up to 0.01 Å, which gained 0.03 eV, and the defect's structures were given the same moves beforehand. The valence-band top and the gap of 1.62 eV are DD-RSH-CAM's by our DFT code for the crystal's own cell, whose atoms were relaxed likewise, but on a k-mesh and with its symmetry kept. That widened the gap by 0.01 eV. DD-RSH-CAM's share of exact exchange falls from 100% at short range to 9% at long range, which is the inverse of the crystal's electronic permittivity, and is half way between at 0.3 Å. Where a band edge is made of d levels whose shell isn't full, DD-RSH-CAM's gap can be far too wide: by 1 to 3 eV in the monoxides from MnO to NiO (Liu et al., 2020, J. Phys.: Condens. Matter 32, 015502). In our tests it is 0.7 eV too wide in TiO₂, whose shell is empty, and in LiCoO₂, whose cobalt has no moment, it is 6.5 eV where HSE06 gives 4.2.", "At each structure's end our DFT code searched for a lower electronic state, with the net spin free. The atoms were held in that search, so it can miss a state that is lower only once they have moved. At a charge of −3 the state that counts is that search's, with two unpaired electrons, and lies 0.39 eV below the state with no net spin from which the search began, which is part of its gain on relaxing. At a charge of −4 the state that counts is that search's, with one unpaired electron, and lies 0.38 eV below the state with one unpaired electron from which the search began, which is part of its gain on relaxing.", "At a charge of −2 the defect was also relaxed from the structure and spin that it has in HSE06, which gave no clearly lower state that it holds tightly. At a charge of −3 the defect was also relaxed from the structure and spin that it has in HSE06, which gave no clearly lower state that it holds tightly.", "With r²SCAN+rVV10, VASP also relaxed the states that are stable or nearly so in a larger supercell, of 114 atoms whose images lie 13.8 Å apart, and corrected them likewise. That changed their energies by +0.14 eV at +1, +0.08 eV at 0, +0.10 eV at −1, +0.02 eV at −2, −0.12 eV at −3 and −0.23 eV at −4. In that cell they and the perfect crystal were last relaxed with four k-points in place of one, which by itself changed their energies by up to 0.01 eV. But at +1 and −4 the run with four can't be used, as it didn't finish, moved the far atoms too or brought one of the defect's levels into a band. So the energy there is less sure, and takes that change from the nearest charge that has its own. DD-RSH-CAM wasn't run in that cell, and its energies at those charges are given the same changes. A still larger cell might move a level by up to as much again, either way. Any other charge takes the change of the nearest one that was repeated.", "As the Fermi level rises through the gap, the defect's charge goes from 0 to −1, then −2, then −3. (0/−1) lies 0.49 eV above the valence-band top and 1.13 eV below the conduction-band bottom. (−1/−2) lies 0.84 eV above the valence-band top and 0.78 eV below the conduction-band bottom. (−2/−3) lies 1.42 eV above the valence-band top and 0.20 eV below the conduction-band bottom. No positive state was found to be stable in the gap (though the crossing (+1/0) lies only 0.22 eV inside the valence band).", "Counting from the valence-band top, the study from r²SCAN+rVV10's energies, in HSE06's gap of 1.6 eV, has (0/−1) at 0.62 eV; (−1/−2) at 1.06 eV; (−2/−3) at 1.57 eV. That puts (0/−1) 0.96 eV, (−1/−2) 0.52 eV and (−2/−3) 0.01 eV below HSE06's conduction-band bottom.", "At a charge of −3, with two unpaired electrons and 35% of the atoms' spin on one Cu, it has 6 S at 2.31 to 2.77 Å, where W had 6 S at 2.40 Å, and lies 0.4 Å off the site. At a charge of −2, with one unpaired electron and 39% of the atoms' spin on one Cu, it has 6 S at 2.31 to 2.79 Å, where W had 6 S at 2.40 Å, and lies 0.3 Å off the site. At a charge of −1, with two unpaired electrons and 38% of the atoms' spin on one Cu and one W, it has 5 S at 2.34 to 2.55 Å, where W had 6 S at 2.40 Å (of which 1 S is now 2.89 Å away), and lies 0.4 Å off the site. At a charge of 0, with three unpaired electrons and 43% of the atoms' spin on one Cu and two W, it has 5 S at 2.32 to 2.53 Å, where W had 6 S at 2.40 Å (of which 1 S is now 2.92 Å away), and lies 0.3 Å off the site.", "The defect's own relaxation in DD-RSH-CAM gained 0.04 eV at +1, 0.05 eV at 0, 0.11 eV at −1, 0.31 eV at −2, 0.44 eV at −3 and 0.45 eV at −4.", "At a charge of −2 the defect can capture a hole from the valence-band top, which frees 0.84 eV. The atoms then move, by 1.5 amu^½ Å in mass-weighted distance, and give 0.05 eV to phonons, so the emission peaks at 0.79 eV. They relax too little within the cell for the phonons' energy to be told from noise, but by a classical estimate the band is 0.12 eV wide at half its height at 300 K. As it came, that energy is 28 meV, for a Huang–Rhys factor of 1.7, which is only for information. The two states' parabolas cross 3.3 eV up, which is the classical barrier to capture without light. Any error in DD-RSH-CAM's gap passes into these energies. This isn't the light of a transition within Cu's own d or f shells, which wasn't calculated. With so little relaxation the barrier can't be told from noise either. This hybrid's light, as it's calculated here, wasn't checked against measurement. This capture's relaxation rests on one k-point in the first supercell, and has no usable check on more. ", "Each layer's mean position in its plane was held, since in a supercell one defect can make whole layers slide, as it couldn't in a large crystal. Where Cu has a partly filled d or f shell, its levels are less sure, since its starting structures and spins come from semilocal functionals, and a hybrid too can misplace such a shell. That near the conduction-band bottom, and at so high a charge, (−2/−3) may not lie in the gap at all, given the error of the correction for the cell's size. No sure result came of the search for a distortion that traps a hole at a charge of −3, so a lower state at a charge of −2 may have been missed."]}, "run_times": ["HSE06 single point, with a search for lower states, in our DFT code (54 atoms): 12 s on one H200.", "HSE06 relaxation, with a search for lower states, in our DFT code, 16 runs (54 atoms): 12 to 51 s each on one H200.", "HSE06 band edges of the host in our DFT code, 2 runs (6 atoms): 8 to 13 s each on 16 vCPUs (Intel Xeon).", "HSE06 relaxation of the host's own cell in our DFT code (6 atoms): 15 s on 8 vCPUs (AMD EPYC).", "DD-RSH-CAM single point, with a search for lower states, in our DFT code (54 atoms): 34 s on one H200.", "DD-RSH-CAM relaxation, with a search for lower states, in our DFT code, 15 runs (54 atoms): 12 to 103 s each on one H200.", "DD-RSH-CAM band edges of the host in our DFT code, 2 runs (6 atoms): 8 to 11 s each on 16 vCPUs (Intel Xeon).", "DD-RSH-CAM relaxation of the host's own cell in our DFT code (6 atoms): 13 s on 8 vCPUs (AMD EPYC).", "HSE06 single point, with a search for lower states, in our DFT code (54 atoms): 12 s on one H100.", "HSE06 relaxation, with a search for lower states, in our DFT code (54 atoms): 1,108 s on 8 vCPUs (Intel Xeon).", "DD-RSH-CAM single point, with a search for lower states, in our DFT code (54 atoms): 31 s on one H100.", "HSE06 single point of a reference in our DFT code, 2 runs (1 atoms): 14 to 29 s each on 8 vCPUs (AMD EPYC, Intel Xeon).", "r²SCAN+rVV10 single point, with a search for lower states, in our DFT code, 5 runs (54 atoms): 56 to 217 s each on 8 vCPUs (AMD EPYC, AMD EPYC 9755, Intel Xeon).", "r²SCAN+rVV10 single point of a reference in our DFT code, 2 runs (1 atoms): 3 s each on 8 vCPUs (AMD EPYC).", "G₀W₀ of the host in our DFT code (6 atoms): 11 s on 16 vCPUs (Intel Xeon).", "G₀W₀ of a doped supercell in our DFT code, 2 runs (54 atoms): 53 to 66 s each on 16 vCPUs (Intel Xeon)."]}